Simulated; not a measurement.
{"formula": "Ta4AlC3", "space_group": "P6_3/mmc", "property": "relaxed structure and ground state", "method": {"name": "r²SCAN+D3", "program": "dft", "in_general": "The crystal is relaxed with density functional theory in a plane-wave PAW code, using r²SCAN+D3, with spin. That is r²SCAN, a meta-GGA functional, with the D3(BJ) correction for dispersion forces. DFT starts from a learned potential's guess (PET-MAD or PET-OMat) where that lies near the starting structure, and from the starting structure too where the guess goes far. A few collinear magnetic orders are tried wherever a moment survives, and the relaxation keeps the starting symmetry unless such an order lowers it. All this is at 0 K, for perfectly ordered crystals, without zero-point energy, spin–orbit coupling or a Hubbard U. D3 adds an attraction between pairs of atoms, whose strength goes by their elements and their numbers of neighbours. It is used with Becke–Johnson damping and without its three-body term. D4 has one, but its pair terms differ too, since they depend on charges and have other fitted numbers. In the binding between layers, chains or molecules, that difference outweighed the triples in about half of 38 crystals that we compared. For some elements the pairs' strength can change abruptly with the number of neighbours, which put steps of up to 75 meV per atom in the energies of their measured crystals as we scaled the cells. Such steps turned up with Cr, Mn, Fe, Co, Ni, Ge, Mo, Tc, Ru, Pd, In, Sn, W, Re, Tl and Pb, though seldom with some of them.", "caveats": ["Two forms have this group. This is α, of the Ti₄AlN₃ type, and β is calculated apart."]}, "structure": {"cell": {"a": 3.115, "c": 24.066}, "sites": [["Ta", "4e", 0, 0, 0.1578], ["Ta", "4f", "1/3", "2/3", 0.0553], ["Al", "2c", "1/3", "2/3", 0.25], ["C", "2a", 0, 0, 0], ["C", "4f", "1/3", "2/3", 0.6081]], "relaxed_in": "r²SCAN+D3", "starting_structure": "a measured one from the Crystallography Open Database", "before_relaxation": {"space_group": "P6_3/mmc", "cell": {"a": 3.112, "c": 24.111}, "sites": [["Ta", "4e", 0, 0, 0.158], ["Ta", "4f", "1/3", "2/3", 0.0548], ["Al", "2c", "1/3", "2/3", 0.25], ["C", "2a", 0, 0, 0], ["C", "4f", "1/3", "2/3", 0.6079]]}}, "values": {"volume_Å3_per_atom": 12.64, "density_g_per_cm3": 12.92, "formation_energy_eV_per_atom": -0.671, "band_gap_eV": 0.0, "magnetic_order": "none"}, "measured": ["Measured at an unlisted temperature: a = 3.112 Å and c = 24.111 Å (Etzkorn et al., Inorganic Chemistry, 2007; COD 4307746). The relaxed volume is the same. In the measured cell, the relaxed fractional coordinates put every atom within 0.02 Å of its measured place."], "notes_on_the_results": {"notes": ["Relaxed Ta₄AlC₃: space group P6_3/mmc, 16 atoms in the primitive cell, 12.64 Å³ per atom, 12.92 g/cm³", "Neighbours: Ta1 has 3 C at 2.16 Å, 3 Al at 2.86 Å and 9 Ta (3 at 3.05 and 6 at 3.11 Å). Ta2 has 6 C (3 at 2.20 and 3 at 2.24 Å) and 12 Ta (3 at 3.05, 6 at 3.11 and 3 at 3.21 Å) [TaC₆ octahedron]. Al has 6 Ta at 2.86 Å and 6 Al at 3.11 Å [anticuboctahedron]. C1 has 6 Ta at 2.24 Å. C2 has 6 Ta (3 at 2.16 and 3 at 2.20 Å).", "Formation energy: −0.671 eV per atom, from bcc Ta (space group Im-3m), fcc Al (space group Fm-3m) and graphite (space group P6_3/mmc).", "Magnetism: no moments. No lower state came from starting with parallel spins.", "Band gap (r²SCAN+D3): none, so it is a metal. The density of states at the Fermi level, averaged over about 0.1 eV, is 0.35 per eV per atom."]}, "run_times": {"this_calculation": ["r²SCAN+D3 single point, 5 runs (16 atoms): from 8 s (242 k-points, light settings) to 33 s (242 k-points, spin-polarised, light settings) on 4 vCPUs, summing to 1.7 min.", "r²SCAN+D3 relaxation (16 atoms, 288 k-points, 7 steps): 32 s on 16 vCPUs (Intel Xeon).", "r²SCAN+D3 single point with band energies (16 atoms, 338 k-points, bands at 116 k-points): 7 s on 16 vCPUs (AMD EPYC).", "s-dftd3, D3 dispersion energies at several volumes (16 atoms): 1 s on 4 vCPUs (AMD EPYC).", "Together these used 17 vCPU-minutes."]}}